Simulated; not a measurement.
{"property": "adsorption energy", "adsorbate": "WCl5", "adsorbate_name": "tungsten pentachloride", "adsorbate_formula": "Cl5W", "surface": "TiN(111), with a full layer of O in the places of the next N, and H on one O in three", "series": ["Adsorption of compounds of W on TiN(111), with a full layer of O in the places of the next N, and H on one O in three, changing the ligands", "Adsorption of the compounds MCl5 on TiN(111), with a full layer of O in the places of the next N, and H on one O in three, changing the central atom M", "Adsorption of WCl5 on the metals, nitrides and oxides that meet in selective deposition, changing the surface", "Adsorption of WCl5 on TiN(111), changing how the surface is ended"], "definition": "The energy of the slab with one adsorbate, less those of the relaxed clean slab and the free adsorbate, so that a negative one means binding. It has no zero-point, thermal or spin–orbit term.", "method": "Plane-wave PAW DFT, with a dipole correction and Gaussian smearing of 0.2 eV, extrapolated to none. r²SCAN+rVV10 relaxed the slabs at a cutoff of 570 eV with a shifted 2×2 mesh, and their energies are single points with a shifted 3×3 mesh. rev-vdW-DF2 and vdW-DF2 each relaxed the lowest structure and its references again, with no search of its own (so a looser form may be lower in it) and with the slab scaled to its own lattice, at 510 eV (570 for vdW-DF2). The free adsorbate is in a box, at Γ with 0.01 eV of smearing. The DFT code's cutoffs are the middle of a smooth edge, and its single points have its search for lower electronic states. Its runs with the adsorbate are spin-polarised, with a free moment.", "slab": "The slab was cut from the bulk crystal, with 7 atomic layers, of which 4 are Ti. The lowest 3 are held at the bulk's places. A held layer of O covers its back. Its cell has 48 Ti, 36 N, 24 O and 4 H, and one adsorbate on one side, which is 1.08 per nm².", "search": "The learned potential PET-MAD with D3 and another learned potential proposed poses from 208 starts and 48 further moves. DFT took a few steps in 11 trials, and went on to relax 5. The search was for the whole molecule, and didn't look for its reactions, whose products may lie much lower. One of DFT's starts was a structure from a separate study on the same slab. Starts were put in contact, so a barrier may lie between the gas and a structure here.", "known_errors": "This sort of face wasn't checked against measurements. On others r²SCAN+rVV10 mostly bound small adsorbates too strongly, with mean errors of 23% for atoms, radicals and CO on bare metals, 31% for other molecules there and 41% on bare conducting compounds. Against the RPA on its own structures, on Cu, Ru, Mo and TiN, r²SCAN+rVV10 bound molecules more strongly by 0.42 eV on average (44%, in 38 cases), and atoms and radicals by 0.45 eV (12%, in 17). rev-vdW-DF2 did so by 21% and 13%. In 70 random cases, two searches that were at least as thorough as this one differed by over 0.05 eV in five (by up to 1.2 eV, or about 50%), and in a sixth only one of them found a minimum with the molecule whole. So a lower structure is missed in a few per cent or more. In 25 cases, 1.3 to 2 times the area moved the energy by 0.02 eV on average (1%), and 0.19 at most. On ten metallic faces two more held layers moved CO's and O's energies by 0.06 eV on average (2%), and by 0.13 at most.", "notes": ["The full, ordered layer is an idealised ending."], "adsorption_energy_eV": {"r²SCAN+rVV10": -1.6, "rev-vdW-DF2": -1.24, "vdW-DF2": -1.25}, "agreement": "The 3 functionals agree on the sign. They span 0.36 eV, or 23% of r²SCAN+rVV10's value.", "in_r²SCAN+rVV10": {"geometry": {"about": "A bond here is a distance within 0.4 Å of the sum of two covalent radii, or 0.3 Å with H.", "binding": "No atom of it is within bonding distance of the surface. It accepts 4 hydrogen bonds. Within the slab 1 O–H bond opened and 1 O–H bond formed.", "hydrogen_bonds_ang": [{"surface O–H···Cl": 1.94}, {"surface O–H···Cl": 2.0}, {"surface O–H···Cl": 2.12}, {"surface O–H···Cl": 2.13}], "height_of_its_lowest_Cl_over_the_outermost_O_ang": 2.62, "its_most_changed_bonds_free_and_adsorbed_ang": {"W–Cl": [[2.31, 2.408], [2.309, 2.389], [2.234, 2.301], [2.237, 2.301]]}, "largest_move_in_the_slab_but_for_H_ang": {"O": 0.14}, "shortest_distance_to_its_periodic_images_ang": 5.88}, "parts_of_the_energy_eV": {"straining_the_slab": 0.44, "straining_the_adsorbate": 0.4, "between_its_periodic_images_without_the_slab": -0.01, "joining_the_two_in_those_shapes": -2.43}, "rVV10's_term_within_the_whole_eV": -0.53, "bader_charges_e": {"net_on_the_adsorbate's_atoms": -0.59, "at_its_closest_bonds_before_and_after": {"surface H (which had bonds to 1 O)": [0.61, 0.63], "adsorbate Cl (which had bonds to 1 W)": [-0.49, -0.6]}}, "dipole_of_the_free_adsorbate_debye": 0.58, "work_function_clean_and_covered_eV": [3.53, 5.6], "moments_muB": {"free_adsorbate": 1.0, "clean_slab": 0.0, "slab_with_the_adsorbate": 1.86, "of_which_on_the_adsorbate_by_hirshfeld": 1.84}, "vibrations": {"about": "Harmonic and unscaled. The slab is fixed. Modes against the surface are rough, and those under 100 cm⁻¹ aren't listed.", "free_per_cm": [420, 410, 390, 362, 335, 188, 169, 166, 143, 108], "adsorbed_per_cm": [420, 355, 344, 290, 280, 173, 173, 158, 152, 149, 131, 126], "change_of_zero_point_energy_on_adsorption_eV": 0.02}, "other_relaxed_structures": [{"binding": "No atom of it is within bonding distance of the surface. It accepts 3 hydrogen bonds.", "energy_from_the_same_zero_eV": -1.36}, {"binding": "Its W is bonded to 1 Ti of the surface; 2 of its Cl are each bonded to 1 Ti of the surface. It accepts 2 hydrogen bonds. Within the slab 3 Ti–N bonds opened.", "closest_bonds": ["adsorbate W (which had bonds to 5 Cl) to surface Ti (which had 3 N and 3 O among its neighbours), 2.71 Å", "adsorbate Cl (which had bonds to 1 W) to surface Ti (which had 3 N and 3 O among its neighbours), 2.38 Å"], "energy_from_the_same_zero_eV": -1.33}], "structure": {"about": "In Å, from the slab's nearest atom, with z along the outward normal.", "cell_ang": [[10.347, 0.0, 0.0], [-5.174, 8.961, 0.0], [0.0, 0.0, 31.0]], "adsorbate": ["W 2.48 1.45 2.12", "Cl 0.40 0.26 1.88", "Cl 2.41 1.41 4.33", "Cl 4.55 2.63 1.95", "Cl 3.61 -0.48 1.56", "Cl 1.40 3.40 1.56"], "nearest_atoms_of_the_slab": ["H 0.00 0.00 0.00", "H 4.97 2.88 0.01", "H 0.05 2.97 -0.02", "H 2.58 -1.45 -0.02", "O -0.09 -0.05 -1.00", "O 2.49 -1.55 -0.99", "O -0.09 2.94 -0.99", "O 5.07 2.93 -0.98", "O 2.50 4.44 -1.12", "O 5.08 -0.05 -1.11", "O 2.49 1.45 -1.05", "Ti 3.38 0.02 -2.11", "Ti 0.80 4.50 -2.11", "O -2.68 -1.55 -1.11"]}}, "as_the_other_functionals_relaxed_it": {"rev-vdW-DF2": {"lattice_longer_by_percent": 0.1, "distance_from_its_W_to_O_ang": 3.28}, "vdW-DF2": {"lattice_longer_by_percent": 2.5, "distance_from_its_W_to_O_ang": 3.5}}, "orbital_levels_from_the_vacuum_eV": {"about": "An empty level within 1.2 eV of the vacuum is left out.", "r²SCAN+rVV10": {"free_adsorbate": {"highest_filled": -5.87, "lowest_empty": -5.34}}}, "runs_below": "They are those on the slab with its adsorbate, and any that ran out of memory. The references' had like inputs, and are left out with their warnings. The first steps were stopped after six on purpose, which the DFT code can call a failure.", "run_times": ["relaxations with a learned potential, and not DFT (118 atoms): 26 s on one shared H100.", "search for poses with the learned potential PET-MAD-S 1.6.0 and D3 (118 atoms): 1,334 s on 16 vCPUs (AMD EPYC).", "r²SCAN+rVV10 first steps from several poses in the DFT code, 3 runs (118 atoms): 1,038 to 2,910 s each on 8 vCPUs (AMD EPYC).", "r²SCAN+rVV10 relaxation, 4 runs (118 atoms): 663 to 1,016 s each on 8 vCPUs (AMD EPYC, Intel Xeon).", "run in the DFT code that needed more memory, 3 runs: 201 to 619 s each on 8 vCPUs (AMD EPYC).", "r²SCAN+rVV10 forces at displaced structures, for vibrations, in the DFT code (118 atoms): 2,778 s on 16 vCPUs (AMD EPYC).", "run in the DFT code that needed more memory: 591 s on 16 vCPUs (AMD EPYC).", "r²SCAN+rVV10 single point (118 atoms): 622 s on 32 vCPUs (Intel Xeon).", "r²SCAN+rVV10 single point, 2 runs (118 atoms): 453 to 746 s each on 16 vCPUs (AMD EPYC).", "rev-vdW-DF2 relaxation (118 atoms): 293 s on 8 vCPUs (AMD EPYC).", "rev-vdW-DF2 single point (118 atoms): 268 s on 16 vCPUs (AMD EPYC).", "vdW-DF2 relaxation (118 atoms): 389 s on 16 vCPUs (AMD EPYC).", "vdW-DF2 single point (118 atoms): 489 s on 16 vCPUs (AMD EPYC)."]}